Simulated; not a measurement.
{"formula": "Ti3NbPd12", "space_group": "P4/mmm", "property": "relaxed structure and formation energy", "method": {"name": "r²SCAN", "program": "dft", "known_error": "On alloys and other crystals with few anions or none in our tests, it missed measured formation enthalpies by 0.05 eV per atom and volumes by 1.5% on average. Its competing phases and elements may have used any of our builds. Put on one zero, their energies agreed within 0.13 meV per atom in nine of ten, but about one magnetic run in fifty ended in another state."}, "notes": ["A learned potential took the relaxation's first steps, and DFT finished it. No distortion of lower symmetry was looked for, except any that an order of spins or orbitals brings, so the crystal may be unstable against one.", "The hull is built from a list of measured and predicted phases of these elements, in the same method. Most of those were relaxed by a learned potential and then loosely by DFT, which in a few left the potential's cell as it was.", "In our tests the cohesive energies of 22 transition metals missed by 0.4 eV per atom on average, and a compound carries its elements' errors in proportion.", "The states at the Fermi level are averaged over about 0.1 eV.", "A label such as Ti1 counts that element's sites, in the structure's order.", "The formation energy is relative to ω-Ti (lower in r²SCAN than its usual form), bcc Nb and fcc Pd (ferromagnetic in r²SCAN, unlike the real metal; the moments lower that metal by about 10 meV per Pd atom).", "Our list of phases has no other structure of this formula, so none was compared."], "caution": "Some of these results are doubtful; see the notes after them.", "structure": {"cell": {"a": 3.909, "c": 15.625}, "sites": [["Ti", "1a", 0, 0, 0], ["Ti", "2g", 0, 0, 0.2461], ["Nb", "1b", 0, 0, 0.5], ["Pd", "1c", 0.5, 0.5, 0], ["Pd", "1d", 0.5, 0.5, 0.5], ["Pd", "2h", 0.5, 0.5, 0.2493], ["Pd", "4i", 0, 0.5, 0.1244], ["Pd", "4i", 0, 0.5, 0.3736]], "relaxed_in": "r²SCAN", "before_relaxation": {"source": "a calculated one from the Alexandria database", "space_group": "P4/mmm", "cell": {"a": 3.941, "c": 15.778}, "sites": [["Ti", "1a", 0, 0, 0], ["Ti", "2g", 0, 0, 0.2462], ["Nb", "1b", 0, 0, 0.5], ["Pd", "1c", 0.5, 0.5, 0], ["Pd", "1d", 0.5, 0.5, 0.5], ["Pd", "2h", 0.5, 0.5, 0.2491], ["Pd", "4i", 0, 0.5, 0.1243], ["Pd", "4i", 0, 0.5, 0.3734]]}}, "values": {"formation_energy_eV_per_atom": -0.562, "energy_above_hull_meV_per_atom": 42, "cohesive_energy_eV_per_atom": 4.92, "band_gap_eV": 0.0, "states_at_fermi_level_per_eV_per_atom": 0.59, "unenhanced_sommerfeld_coefficient_mJ_per_K2_per_mol_of_atoms": 1.39, "density_g_per_cm3": 10.53, "volume_Å3_per_atom": 14.92, "magnetic_order": "antiferromagnetic", "kind_of_order_is_decided_in_this_method": true, "net_moment_μB_per_formula_unit": 0.0, "dimensions_of_bonding": 3, "is_polar": false, "nearest_neighbours_Å": {"Ti–Pd": 2.73, "Nb–Pd": 2.76, "Pd–Pd": 2.76}, "neighbours": {"Ti1 and Ti2": "12 Pd at 2.73 to 2.79 Å [cuboctahedron]", "Nb": "12 Pd (4 at 2.76 and 8 at 2.78 Å) [cuboctahedron]", "Pd1, Pd3 and Pd4": "8 Pd at 2.76 Å and 4 Ti at 2.73 to 2.76 Å [cuboctahedron]", "Pd2": "4 Nb at 2.76 Å and 8 Pd at 2.78 Å [cuboctahedron]", "Pd5": "8 Pd (6 at 2.76 and 2 at 2.78 Å), 2 Nb at 2.78 Å and 2 Ti at 2.79 Å [cuboctahedron]"}, "shortest_distances_of_other_pairs_Å": {"Ti–Ti": 3.84, "Nb–Nb": 3.91, "Ti–Nb": 3.97}, "lowest_mixture_of_other_formulas": [{"formula": "TiPd3", "space_group": "P6_3/mmc", "share_of_atoms": 0.75, "formation_energy_eV_per_atom": -0.658, "structure_is_from": "the Materials Project"}, {"formula": "NbPd3", "space_group": "Pmmn", "share_of_atoms": 0.25, "formation_energy_eV_per_atom": -0.442, "structure_is_from": "the Materials Project"}], "energy_above_that_mixture_meV_per_atom": 42}, "notes_on_the_results": {"notes": ["DFT often gives a metal weak moments that the real one lacks, so this one's may not be real."]}, "run_times": {"relaxation_and_ground_state": ["The learned potential PET-MAD, first guess at the structure, which DFT may not use (16 atoms): 10 s on 4 vCPUs (Intel Xeon).", "r²SCAN single point, 8 runs (16 atoms): from 21 s (196 k-points, light settings) to 1.9 min (196 k-points, spin-polarised, light settings) on 4 vCPUs (Intel Xeon), summing to 7.7 min.", "r²SCAN single point, 11 runs (spin-polarised): from 14 s (32 atoms, 100 k-points, light settings) to 1.9 min (32 atoms, 128 k-points, light settings) on 16 vCPUs, summing to 11 min.", "r²SCAN relaxation (16 atoms, 196 k-points, spin-polarised, 5 steps): 15 s on 16 vCPUs (AMD EPYC).", "r²SCAN single point with band energies (32 atoms, 432 k-points, bands at 69 k-points, spin-polarised): 4.6 min on 16 vCPUs (Intel Xeon).", "Together these used 4.7 vCPU-hours."]}}